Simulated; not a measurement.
{"formula": "K2SnBr6", "space_group": "Fm-3m", "property": "surface energy and band edges", "of": {"face": "(3 1 1)", "termination": "Br (out of KBr3), with KBr2 (out of KBr3) at 1.57 Å and Sn at 2.36 Å beneath it as cut"}, "method": {"name": "r²SCAN+rVV10 on a slab, with HSE06 for the band edges that are marked so", "program": "dft", "known_error": "In our tests on ten faces, ionisation energies were on average 0.4 eV off in HSE06 and 0.8 in r²SCAN, and up to 1.1 and 1.7 too low (MgO), and seven faces' affinities 0.3 and 0.4 eV off on average, and up to 0.9 and 1.2; the surface energy is untested."}, "notes": ["The band edges are the crystal's own, and leave out the face's states in the gap.", "The cut isn't flat, but goes round some atoms.", "The cut breaks 19.7 K–Br (3.71 Å) bonds per nm², for the two new faces together.", "The slab is bare and stoichiometric. A learned potential (PET-OMat) chose its cut and starting positions, from which r²SCAN+rVV10 relaxed it, with its middle held. A reconstruction may have been missed.", "The values leave out spin–orbit coupling.", "The remaining notes are on the crystal's structure and ground state.", "A real form can lie above another if it is made at high pressure or temperature. DFT can also misrank two forms, as r²SCAN puts rutile above anatase, and hcp Co above bcc.", "The gap of a halide in r²SCAN+rVV10 is typically 25 to 35% too narrow, by our tests."], "caution": "Some of these results are doubtful; see the notes after them.", "values": {"surface_energy_J_per_m2": null, "ionisation_energy_eV": 6.87, "electron_affinity_eV": 5.38, "ionisation_energy_hse06_eV": 7.35, "electron_affinity_hse06_eV": 5.18, "gap_at_face_eV": 1.32, "filled_surface_states_above_valence_top_eV": 0.17, "tensile_surface_stress_averaged_over_directions_N_per_m": -0.1, "outer_atoms_move_out_from_slab_middle_A": {"Br": -0.08}}, "structure": {"cell": {"a": 10.495}, "sites": [["K", "8c", 0.25, 0.25, 0.25], ["Sn", "4a", 0, 0, 0], ["Br", "24e", 0.2484, 0, 0]], "relaxed_in": "r²SCAN+rVV10", "starting_structure": "a calculated one from the Materials Project", "slab": {"atoms": 54, "thickness_A": 19.0, "surface_cell": {"a": 7.42, "b": 12.85, "gamma": 106.8}}}, "ground_state": {"method": "r²SCAN+rVV10", "program": "dft", "energy_above_hull_meV_per_atom": 16, "magnetic_order": "none"}, "notes_on_the_results": {"notes": ["Relaxed in a learned potential, the crystal would itself distort in this face's cell. That may have lowered the surface energy by up to 0.04 J/m², so it isn't given as a value. The slab's free planes may have distorted too, so its other values are less sure.", "The remaining notes are on the crystal's structure and ground state.", "The crystal lies 16 meV per atom above another structure of this formula, one from the Materials Project in space group P2_1/c."]}, "run_times": {"this_property": ["The learned potential PET-OMat, first guess at the structure, which DFT may not use (9 atoms): 12 s on 4 vCPUs (AMD EPYC).", "The learned potential PET-OMat, screening and relaxations of candidate slabs, 4 runs (at most 128 atoms): from 68 s (1 face) to 2.8 min (7 faces) on 16 vCPUs, summing to 7.5 min.", "r²SCAN+rVV10 relaxation in a fixed cell, 8 runs (cell with vacuum): from 36 s (45 atoms, 3 k-points, 6 steps) to 2.3 min (72 atoms, 6 k-points, 7 steps) on 16 vCPUs, summing to 10 min.", "r²SCAN+rVV10 single point, 7 runs: from 13 s (9 atoms, 42 k-points) to 47 s (27 atoms, 6 k-points, cell with vacuum) on 4 vCPUs (Intel Xeon), summing to 3.1 min.", "r²SCAN+rVV10 single point, 7 runs (cell with vacuum): from 16 s (45 atoms, 6 k-points) to 1.9 min (72 atoms, 6 k-points) on 16 vCPUs (Intel Xeon), summing to 6.1 min.", "r²SCAN+rVV10 single point with band energies, 4 runs (cell with vacuum): from 38 s (45 atoms, 6 k-points, bands at 14 k-points) to 3.5 min (72 atoms, 8 k-points, bands at 10 k-points) on 16 vCPUs (Intel Xeon), summing to 7.8 min.", "r²SCAN+rVV10 single point with band energies, 2 runs (9 atoms, bands at 1 k-point): 6 s (3×3×3 k-mesh) and 7 s (4×4×4 k-mesh) on 4 vCPUs (Intel Xeon).", "HSE06 single point, 3 runs: from 11 s (9 atoms, 4×4×4 k-mesh) to 91 s (27 atoms, 4 k-points, cell with vacuum) on 16 vCPUs, summing to 2.2 min.", "Together these used 9.3 vCPU-hours.", "These runs were for 4 cuts of its faces together."]}}